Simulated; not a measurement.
{"formula": "SrSmAlO4", "space_group": "I4mm", "property": "band gap", "method": {"name": "HSE06, without phonons or spin–orbit coupling", "program": "our DFT code", "known_error": "In our tests on crystals other than halides to which it gave 4 to 6 eV, HSE06 missed 14 measured band gaps by 0.4 eV on average, nearly always too narrow, and 28 edges of absorption by as much, either way."}, "notes": ["Real 4f levels can lie within the gap, and absorb light below it.", "Coordinates of k are in the reciprocal axes of the conventional cell.", "The remaining notes are on the crystal's structure and ground state.", "Sm is calculated as trivalent, with its 4f electrons held in the core, so their moment and levels are left out. Its PAW file is pslibrary's, regenerated with an added f projector that was set by agreement with VASP.", "Sm's empty 4f level may really lie below the conduction band, and narrow the gap."], "values": {"band_gap_eV": 4.93, "gap_type": "indirect", "valence_top_at": "zone-boundary point k = (0.5, 0.5, 0.5)", "conduction_bottom_at": "zone-boundary point k = (0, 0, 1)", "least_direct_gap_eV": 5.21, "least_direct_gap_at": "zone-boundary point k = (0, 0, 1)"}, "structure": {"cell": {"a": 3.717, "c": 12.271}, "sites": [["Sr", "2a", 0, 0, 0], ["Sm", "2a", 0, 0, 0.2838], ["Al", "2a", 0, 0, 0.6412], ["O", "2a", 0, 0, 0.4771], ["O", "2a", 0, 0, 0.805], ["O", "4b", 0, 0.5, 0.1512]], "relaxed_in": "r²SCAN", "starting_structure": "a calculated one from the Materials Project"}, "ground_state": {"method": "r²SCAN", "program": "our DFT code", "energy_above_hull_meV_per_atom": 8, "band_gap_eV": 3.95, "magnetic_order_without_4f_moments": "none"}, "run_times": {"this_property": ["Our DFT code, HSE06 single point with band energies (7 atoms, 75 k-points, bands at 5 k-points): 78 s on 16 vCPUs (AMD EPYC)."]}}